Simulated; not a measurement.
{"material": "amorphous Ta₅₆Pb₂₉Ti₈Ge₇ oxide", "nominal_atomic_percent": {"Ge": 2.34, "O": 66.56, "Pb": 9.7, "Ta": 18.73, "Ti": 2.68}, "how_its_cells_were_made": "The learned potential PET-MAD-S 1.6 cooled 6 melts of about 98 atoms (starting temperature 4200 to 4500 K) at 93 to 99 K/ps, with its pressure corrected to DFT's, to 45% of their starting temperature, and then to 300 K in a few ps. VASP, in r²SCAN+rVV10 without spin, then relaxed each glass's atoms and volume at 0 K. Springs kept the hot anions from pairing. So fast a quench leaves more disorder than a real glass has, and the composition may really crystallise or unmix.", "cell": "Number 4 of 6. One cell's values scatter about the glass's.", "atoms_in_the_cell": {"Ge": 2, "O": 68, "Pb": 10, "Ta": 20, "Ti": 2}, "structure": {"method": "A learned potential's quench, last relaxed in r²SCAN+rVV10 by our DFT code.", "cubic_cell_side_angstrom": 11.51, "positions_angstrom": {"Ge": [[8.51, 1.7, 8.96], [5.72, 6.41, 7.91]], "O": [[11.11, 0.04, 11.19], [1.56, 6.19, 8.31], [3.1, 1.31, 11.35], [3.86, 10.06, 10.27], [7.38, 3.08, 5.23], [6.09, 3.57, 7.54], [3.18, 6.01, 10.77], [6.45, 3.2, 11.39], [11.05, 2.01, 5.69], [10.35, 1.95, 8.95], [3.07, 5.26, 1.97], [8.97, 9.3, 8.82], [8.31, 1.21, 7.22], [1.36, 0.89, 9.1], [11.06, 7.12, 4.98], [0.11, 6.95, 11.05], [10.81, 11.0, 7.5], [6.65, 10.15, 8.84], [2.27, 3.39, 7.88], [7.12, 1.72, 2.12], [1.88, 9.18, 3.78], [1.08, 9.86, 0.88], [5.85, 5.8, 6.21], [2.29, 0.56, 6.09], [8.89, 1.07, 4.35], [5.0, 7.95, 8.46], [0.14, 4.93, 6.34], [10.34, 11.01, 2.63], [2.89, 8.03, 1.37], [9.74, 2.25, 1.88], [5.87, 5.44, 0.96], [8.89, 6.05, 10.72], [6.64, 1.51, 9.26], [6.4, 5.48, 9.49], [0.01, 9.65, 9.46], [7.88, 7.04, 1.32], [4.64, 2.78, 1.95], [7.34, 8.13, 10.25], [9.33, 3.77, 7.06], [7.36, 7.2, 7.62], [7.94, 4.48, 2.35], [5.24, 7.57, 11.25], [10.56, 7.06, 7.79], [9.71, 3.86, 4.47], [8.27, 3.39, 9.48], [7.7, 7.17, 4.07], [1.75, 0.26, 2.95], [4.28, 3.45, 9.78], [9.57, 8.95, 11.29], [5.23, 7.26, 2.58], [2.24, 6.58, 5.33], [4.55, 2.6, 5.58], [5.84, 4.74, 3.76], [0.28, 4.02, 3.16], [9.22, 8.96, 6.41], [4.24, 10.5, 2.24], [10.61, 8.31, 1.88], [6.6, 9.77, 6.16], [6.43, 10.14, 11.34], [4.18, 5.51, 8.1], [1.79, 3.62, 10.33], [8.73, 11.05, 0.72], [7.44, 10.56, 3.11], [2.05, 3.13, 5.1], [8.92, 0.13, 9.7], [3.85, 1.4, 8.19], [0.82, 8.74, 6.86], [10.36, 5.43, 1.51]], "Pb": [[2.4, 3.03, 1.71], [0.61, 11.11, 5.05], [1.81, 8.46, 10.43], [1.29, 6.92, 3.21], [5.64, 9.39, 3.92], [5.14, 0.48, 0.73], [9.49, 8.77, 4.07], [5.95, 0.36, 7.29], [9.04, 6.06, 6.2], [10.38, 4.35, 9.05]], "Ta": [[3.97, 6.57, 1.05], [6.78, 6.19, 2.81], [2.98, 2.17, 6.58], [0.27, 3.64, 5.02], [5.84, 4.0, 5.59], [6.18, 3.41, 9.45], [5.34, 9.08, 9.99], [8.15, 10.06, 10.53], [2.37, 10.18, 2.32], [8.48, 0.48, 2.57], [2.76, 2.07, 9.73], [9.06, 2.34, 5.85], [2.74, 5.05, 9.19], [0.85, 6.84, 6.46], [10.1, 7.0, 0.48], [9.8, 3.92, 2.55], [7.07, 6.51, 11.11], [11.17, 0.19, 9.26], [10.64, 9.0, 7.84], [10.65, 10.21, 0.97]], "Ti": [[7.6, 9.0, 7.41], [6.26, 3.38, 1.65]]}}, "density": {"method": "The volume that VASP's r²SCAN+rVV10 gave after the learned potential's quench.", "known_error": "It was 4% from the measured density (root mean square) in 45 oxide glasses and dense films.", "g_per_cm3": 7.65}, "thermal_conductivity": {"method": "Calculated by the harmonic theory of Allen and Feldman, in r²SCAN+rVV10 without spin, by our plane-wave PAW DFT code. That relaxed the cell's atoms again at its volume, to 0.003 eV/Å, and found its force constants by perturbation theory, at 500 eV and Γ. They were interpolated to 4×4×4 wavevectors, with the long-ranged forces of the Born charges. A mode's diffusivity sums its couplings to the others by the heat flux, and we gave that sum's delta function a Gaussian's standard deviation of 0.96 meV, which is four spacings of the lower half of the modes. The modes have Bose–Einstein statistics, and the structure is frozen at every temperature. Anharmonicity, the long free paths of sound waves, any electrons' heat and a film's interfaces are left out.", "known_error": "It usually reads low, and it failed its check on films. For about 55 bulk oxide glasses at room temperature, it gave a median 0.8 of the measured value, and 0.65 to 1.1 for eight in ten. About a quarter of those were measured as diffusivities, which we multiplied by our own heat capacities. For 19 oxide and nitride films the median was 0.8 too, but that range was 0.5 to 1.6, and it predicted the changes between one laboratory's films no better than assuming none. In–Zn and In–Ga–Zn oxides read 0.45 to 0.75, and no oxide of Hf or Zr could be checked. Other temperatures are nearly unchecked, and the cold values can be much lower still, as Si₃N₄'s was at 100 K.", "at_300_k_w_per_m_k": 0.54, "along_x_y_and_z_at_300_k_w_per_m_k": [0.529, 0.543, 0.548], "by_temperature_w_per_m_k": {"100 K": 0.279, "150 K": 0.374, "200 K": 0.445, "250 K": 0.499, "300 K": 0.54, "400 K": 0.594, "500 K": 0.625, "600 K": 0.645}}, "dielectric_response": {"method": "Perturbation theory in r²SCAN+rVV10 by our DFT code, on a shifted 2×2×2 mesh, with the ions' part from the harmonic modes at Γ. One soft mode can dominate that part in a cell.", "known_error": "These weren't themselves checked against measurements. In 356 oxide cells both constants were a median 2% above those of a method in VASP, whose static constant erred by about 25% against measured oxides. That one was 1.6 to 1.8 times too high for five of nine films with much La or Zr, and only 0.4 to 0.6 of the four highest measured constants, those of Nb₂O₅, SrTa₂O₆, LaLuO₃ and a bismuth borate.", "electronic_dielectric_constant": 4.37, "static_dielectric_constant": 23.5, "mean_born_charges_e": {"Ge": 3.97, "O": -2.47, "Pb": 3.34, "Ta": 5.89, "Ti": 4.55}}, "run_times": ["r²SCAN+rVV10 relaxation, perturbation theory with a field and Allen–Feldman sums in our DFT code (102 atoms): 699 s on 16 vCPUs (AMD EPYC)."]}